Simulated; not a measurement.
{"reaction": "WOF4 + NH3 → WOF3(NH2) + HF", "what": "Exchange of F in tetrafluorooxotungsten with NH3, in the gas", "ligands": {"NH2": "amido"}, "about": "Each species is calculated as one uncharged molecule in vacuum, in its lowest form found, whatever its form in a real solid, liquid or vapour. Molecules are chosen to fill series, and some have never been made.", "series": ["Exchange of X in W(O)X4 with NH3, in the gas", "Exchange of F in WOF4 with a co-reactant, in the gas"], "method": {"program": "The DFT code, in Gaussian basis sets, with all electrons and scalar relativity (X2C).", "structures": "Shapes, conformers and spins were searched with the learned potential OrbMol-v2. The lowest few of each spin were then relaxed in PBE0-D3(BJ), which also gave the harmonic vibrations. That used x2c-TZVPPall on C and H, and the energies' basis on other atoms.", "energies": "Single points on those structures, each with a search for lower electronic states, in x2c-TZVPPall (quadruple zeta from K on) with added diffuse functions, and with no counterpoise correction. Open shells are unrestricted, and so is a singlet where that lowers it. Each species has the spin that is lowest in ωB97M-V, which is the main method. ωB97M(2) is a double hybrid.", "CCSD(T)": "On restricted Hartree–Fock orbitals, in x2c-TZVPPall, plus MP2's change on going to x2c-QZVPPall with added diffuse functions. Hf to Hg instead have cc-pwCVTZ-PP and cc-pwCVQZ-PP, with core potentials. The valence is correlated, with any shells just under it, and the rest is frozen. It isn't extrapolated to a complete basis.", "thermal_terms": "An ideal gas at 1 bar, of rigid rotors with PBE0-D3(BJ)'s unscaled harmonic vibrations. The entropy of modes under about 100 cm⁻¹ is damped by Grimme's formula. Only one conformer counts, so entropies and free energies of floppy molecules are rough. All the methods share these terms, and the spin–orbit shift.", "charges_and_bond_orders": "Intrinsic charges and spin populations come from the DFT code's own form of intrinsic atomic orbitals, and bond orders are Wiberg–Mayer indices in similar orbitals.", "spin_orbit_coupling": "Its shift is that of self-consistent two-component PBE0, in a triple-zeta basis with spin–orbit core potentials on heavy atoms. A light degenerate radical has its first-order lowering instead, and a free F, Cl or Br atom has its hydride's shift plus that lowering (an atom's from the DFT code's built-in PBE atom)."}, "check_against_measurements": "This reaction counts as unchecked, as the check had too few cases like it. On 30 measured exchange enthalpies (nearly all the mean, per ligand, of replacing all of a centre's halides, methyls or hydrides with HF or water), ωB97M-V is off by a mean of 5 kJ/mol (11%), and passes the marks that were set beforehand.", "check_of_the_search": "Of 139 random reactions that were searched again, with 2.5 times the effort and other random starts, 0 of 263 species and 2 of 32 saddles came out over 4 kJ/mol lower. The largest fall in a barrier was 41 kJ/mol (13%). The reaction enthalpies moved by a mean of 0.1 kJ/mol (0.04%). That leaves out 1 whose repeat hadn't ended.", "products_less_reactants": {"enthalpy_at_298_K_kJ_per_mol": {"ωB97M-V": 54.6, "PBE0-D3(BJ)": 51.6, "r²SCAN-D4": 63.3, "ωB97M(2)": 53.9, "CCSD(T)": 51.8}, "agreement": "The 5 values agree on its sign. They span 12 kJ/mol, or 22% of ωB97M-V's.", "its_parts_kJ_per_mol": {"ωB97M-V electronic energy": 58.8, "spin–orbit shift": -0.3, "PBE0-D3(BJ) zero-point energy": -5.1, "heating to 298 K": 1.1}, "PBE0-D3(BJ)_entropy_at_298_K_J_per_mol_K": 7, "ωB97M-V_Gibbs_energy_at_1_bar_kJ_per_mol": {"298 K": 53, "500 K": 51, "700 K": 47}, "D3(BJ)_dispersion's_part_of_PBE0's_value_kJ_per_mol": -3.4}, "barrier": {"path": "One step, in the reactant's spin, in which one molecule of the co-reactant binds to the centre, and passes a hydrogen to the leaving ligand's donor atom. No other mechanism was searched, and one may be faster. Any complex of the two reactants isn't calculated here. Where a Lewis acid meets a base such as NH3 or H2O, the barrier from their complex can be higher by 100 kJ/mol or more.", "search": "It's the lowest found in 16 tries with the learned potential OrbMol-v2, refined in PBE0-D3(BJ). It was followed downhill to both sides in PBE0-D3(BJ) too.", "check_against_measurements": "This kind of step is unchecked, as the check had no such case. A check on 9 measured activation energies (of β-hydride elimination from alkyls of B, Al and Ga, and of the decay of SiH4, Si2H6 and GeH4) missed its marks, as only 5 gave a saddle in PBE0. With ωB97M-V added for such saddles, 9 of the same cases give one, and ωB97M-V is off by a mean of 10 kJ/mol (6.3%), and most on Si2H6, whose saddle lies under its products. Its changes between like molecules are 83% off, and too few are clear for a verdict.", "from_the_separate_reactants_to_the_saddle_without_tunnelling": {"enthalpy_at_298_K_kJ_per_mol": {"ωB97M-V": 75.8, "PBE0-D3(BJ)": 72.0, "r²SCAN-D4": 72.6, "ωB97M(2)": 71.8, "CCSD(T)": 71.1}, "agreement": "The 5 values agree on its sign. They span 5 kJ/mol, or 6% of ωB97M-V's.", "its_parts_kJ_per_mol": {"ωB97M-V electronic energy": 79.7, "spin–orbit shift": 0.0, "PBE0-D3(BJ) zero-point energy": 1.6, "heating to 298 K": -5.5}, "PBE0-D3(BJ)_entropy_at_298_K_J_per_mol_K": -145, "ωB97M-V_Gibbs_energy_at_1_bar_kJ_per_mol": {"298 K": 119, "500 K": 148, "700 K": 177}, "D3(BJ)_dispersion's_part_of_PBE0's_value_kJ_per_mol": -8.6}, "saddle_in_PBE0-D3(BJ)": {"imaginary_wavenumber_cm⁻¹": 321, "breaking": [{"bond": "N–H", "length_Å": 1.492, "order": 0.28}, {"bond": "W–F", "length_Å": 2.252, "order": 0.23}], "forming": [{"bond": "F–H", "length_Å": 1.031, "order": 0.48}, {"bond": "W–N", "length_Å": 2.023, "order": 0.8}], "moving_hydrogen's_intrinsic_charge_e": 0.43, "centre's_intrinsic_charge_e": 2.19, "atoms_Å": "W 0.000 0.000 0.000; O -1.486 -0.505 0.631; F -0.026 1.782 0.443; F 1.525 0.312 -1.133; F -1.088 0.932 -1.737; F 1.090 -0.771 1.235; N -0.324 -1.297 -1.518; H -0.948 -0.044 -2.035; H 0.470 -1.542 -2.092; H -0.990 -2.047 -1.402"}}, "rates": {"method": "Transition-state theory for this one path, with no tunnelling or recrossing, for a free precursor molecule in 100 Pa of the co-reactant. It's capped where the step or its reverse would outrun the collisions of hard spheres 5 Å across. Where the two bind by over about 90 kJ/mol, most of the precursor can be held as their complex, and reacts more slowly than this. It's the forward rate alone, in the high-pressure limit, so a small molecule at a reactor's pressure can be far slower, and a surface far faster. The rates aren't checked against measurements, and an error of 10 kJ/mol changes one 8-fold at 300 °C. The methods share their entropies, whose error can be tenfold too, and isn't in the spread.", "200 °C": {"log10_of_the_rate_per_s": {"ωB97M-V": -6.0, "PBE0-D3(BJ)": -5.5, "r²SCAN-D4": -5.6, "ωB97M(2)": -5.5, "CCSD(T)": -5.4}, "spread_across_methods_in_powers_of_ten": 0.5, "in_ωB97M-V": {"set_by": "the saddle", "ΔH_kJ_per_mol": 76, "log10_of_the_prefactor_of_exp(−ΔH/RT)_per_s": 2.4}}, "300 °C": {"log10_of_the_rate_per_s": {"ωB97M-V": -4.4, "PBE0-D3(BJ)": -4.1, "r²SCAN-D4": -4.1, "ωB97M(2)": -4.0, "CCSD(T)": -4.0}, "spread_across_methods_in_powers_of_ten": 0.4, "in_ωB97M-V": {"set_by": "the saddle", "ΔH_kJ_per_mol": 76, "log10_of_the_prefactor_of_exp(−ΔH/RT)_per_s": 2.6}}, "400 °C": {"log10_of_the_rate_per_s": {"ωB97M-V": -3.3, "PBE0-D3(BJ)": -3.0, "r²SCAN-D4": -3.1, "ωB97M(2)": -3.0, "CCSD(T)": -2.9}, "spread_across_methods_in_powers_of_ten": 0.4, "in_ωB97M-V": {"set_by": "the saddle", "ΔH_kJ_per_mol": 77, "log10_of_the_prefactor_of_exp(−ΔH/RT)_per_s": 2.7}}}, "species": [{"species": "WOF4", "name": "tetrafluorooxotungsten", "formula": "F4OW", "spin": "singlet", "starts_relaxed": {"by the learned potential": 16, "by DFT, until clearly higher": 3}, "in_PBE0-D3(BJ)": {"bonds_to_the_centre": [{"ligand": "O", "count": 1, "distances_Å": {"W–O": 1.666}, "bond_order": 1.96, "relaxed_force_constant_N_per_m": 1038, "ligand's_intrinsic_charge_e": -0.49}, {"ligand": "F", "count": 4, "distances_Å": {"W–F": 1.843}, "bond_order": 0.77, "relaxed_force_constant_N_per_m": 486, "ligand's_intrinsic_charge_e": -0.45}], "angles_degrees": {"F–W–F": [86, 149], "F–W–O": [105]}, "centre's_charge_e": {"intrinsic": 2.3, "Bader": 3.28}, "dipole_moment_D": 0.4, "highest_filled_level_eV": -11.69, "orbital_gap_eV": 7.7, "zero_point_energy_kJ_per_mol": 34.0, "entropy_at_298_K_J_per_mol_K": 340, "strongest_harmonic_infrared_bands_[cm⁻¹,km/mol]": [[239, 43], [302, 13], [705, 451], [744, 46], [1106, 109]], "atoms_Å": "W 0.000 0.000 0.000; O -1.034 -1.286 0.222; F -0.773 1.410 0.900; F 1.381 -0.655 -1.030; F -0.579 0.834 -1.538; F 1.187 -0.078 1.408"}}, {"species": "NH3", "name": "ammonia", "formula": "H3N", "smiles": "N", "spin": "singlet"}, {"species": "WOF3(NH2)", "name": "amidotrifluorooxotungsten", "formula": "H2F3NOW", "spin": "singlet", "starts_relaxed": {"by the learned potential": 24, "by DFT, until clearly higher": 3}, "in_PBE0-D3(BJ)": {"bonds_to_the_centre": [{"ligand": "O", "count": 1, "distances_Å": {"W–O": 1.679}, "bond_order": 1.86, "relaxed_force_constant_N_per_m": 974, "ligand's_intrinsic_charge_e": -0.53}, {"ligand": "F", "count": 3, "distances_Å": {"W–F": 1.857}, "bond_order": 0.72, "relaxed_force_constant_N_per_m": 456, "ligand's_intrinsic_charge_e": -0.48}, {"ligand": "NH2", "count": 1, "distances_Å": {"W–N": 1.938}, "bond_order": 0.97, "relaxed_force_constant_N_per_m": 428, "ligand's_intrinsic_charge_e": -0.26}], "angles_degrees": {"F–W–F": [88, 89, 158], "F–W–N": [84, 136], "F–W–O": [101, 112], "N–W–O": [112]}, "centre's_charge_e": {"intrinsic": 2.2, "Bader": 3.19}, "dipole_moment_D": 2.78, "highest_filled_level_eV": -8.71, "orbital_gap_eV": 5.03, "zero_point_energy_kJ_per_mol": 94.7, "entropy_at_298_K_J_per_mol_K": 365, "strongest_harmonic_infrared_bands_[cm⁻¹,km/mol]": [[381, 196], [676, 182], [693, 179], [744, 127], [1073, 137]], "atoms_Å": "W 0.000 0.000 0.000; O -0.503 1.392 -0.793; F 1.387 0.327 1.190; F -1.167 -0.017 1.437; F 1.252 -0.646 -1.201; N -1.015 -1.553 -0.560; H -0.767 -2.111 -1.361; H -1.889 -1.819 -0.137"}}, {"species": "HF", "name": "hydrogen fluoride", "formula": "HF", "smiles": "F", "spin": "singlet"}], "run_times": ["search over shapes, conformers and spins, with the learned potential OrbMol-v2, 4 runs (2 to 8 atoms): 10 to 23 s each on 4 vCPUs (AMD EPYC).", "PBE0-D3(BJ) relaxations and vibrations, in the DFT code, 4 runs (2 to 8 atoms): 4 to 512 s each on 4 vCPUs (AMD EPYC).", "single points in four functionals, with PBE0's charges and bond orders, in the DFT code, 4 runs (2 to 8 atoms): 9 to 61 s each on 4 vCPUs (AMD EPYC).", "PBE0 single points without and with spin–orbit coupling, in the DFT code, 5 runs (2 to 10 atoms): 3 to 10 s each on 4 vCPUs (AMD EPYC).", "CCSD(T) in a triple-zeta basis, and MP2 in a quadruple-zeta one, in the DFT code, 3 runs (6 to 10 atoms): 30 to 97 s each on 16 vCPUs (AMD EPYC).", "CCSD(T) in a triple-zeta basis, and MP2 in a quadruple-zeta one, in the DFT code, 2 runs (2 to 4 atoms): 3 s each on 4 vCPUs (AMD EPYC).", "search for the saddle point, with the learned potential OrbMol-v2 (10 atoms): 118 s on 4 vCPUs (AMD EPYC).", "PBE0-D3(BJ) saddle search and vibrations, in the DFT code (10 atoms): 474 s on 8 vCPUs (AMD EPYC).", "single points in four functionals, with PBE0's charges and bond orders, in the DFT code (10 atoms): 65 s on 8 vCPUs (AMD EPYC)."]}